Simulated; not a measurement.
{"material": "amorphous Nb₆₃Ti₃₇ oxide", "nominal_atomic_percent": {"Nb": 19.0, "O": 69.83, "Ti": 11.16}, "how_its_cells_were_made": "The learned potential PET-MAD-S 1.6 cooled 6 melts of about 98 atoms (starting temperature 3300 to 3600 K) at 73 to 80 K/ps, with its pressure corrected to DFT's, to 45% of their starting temperature, and then to 300 K in a few ps. VASP, in r²SCAN+rVV10 without spin, then relaxed each glass's atoms and volume at 0 K. Springs kept the hot anions from pairing. So fast a quench leaves more disorder than a real glass has, and the composition may really crystallise or unmix.", "cell": "Number 4 of 6. One cell's values scatter about the glass's.", "atoms_in_the_cell": {"Nb": 20, "O": 72, "Ti": 11}, "structure": {"method": "A learned potential's quench, last relaxed in r²SCAN+rVV10 by our DFT code.", "cubic_cell_side_angstrom": 11.128, "positions_angstrom": {"Nb": [[9.56, 4.67, 0.61], [7.15, 7.51, 10.75], [0.05, 1.87, 7.37], [0.12, 9.31, 6.2], [7.61, 9.92, 3.79], [3.94, 11.09, 4.23], [8.37, 1.8, 5.91], [5.45, 2.5, 2.48], [2.67, 9.27, 8.79], [3.15, 2.99, 4.69], [8.5, 1.6, 1.85], [3.79, 7.76, 0.21], [5.11, 5.51, 6.41], [5.69, 0.04, 7.51], [3.45, 7.46, 3.66], [7.73, 8.05, 6.92], [0.32, 5.4, 8.42], [5.44, 1.97, 10.48], [11.01, 10.62, 2.67], [6.97, 4.44, 9.16]], "O": [[2.94, 9.54, 10.96], [1.65, 10.55, 2.29], [10.44, 8.81, 2.39], [7.25, 1.83, 3.22], [6.63, 0.24, 9.45], [2.01, 11.08, 9.16], [10.27, 6.66, 9.13], [10.41, 2.02, 5.72], [4.93, 1.74, 4.21], [5.13, 6.97, 2.85], [2.49, 1.13, 4.53], [6.74, 4.58, 7.37], [3.07, 7.57, 9.51], [11.01, 3.67, 0.19], [6.34, 6.2, 9.73], [0.11, 1.62, 9.53], [10.75, 3.76, 7.96], [5.27, 3.91, 9.9], [3.28, 9.25, 4.22], [3.9, 5.88, 0.09], [1.91, 1.6, 0.71], [5.61, 8.42, 0.15], [8.83, 10.91, 2.45], [7.25, 2.59, 9.6], [4.46, 3.83, 5.83], [4.14, 0.33, 2.21], [8.64, 4.82, 10.07], [0.46, 8.99, 9.43], [9.0, 8.19, 0.02], [9.04, 1.47, 11.1], [1.91, 6.43, 3.68], [2.92, 7.89, 1.81], [9.36, 10.44, 9.42], [8.83, 3.55, 1.89], [6.67, 1.46, 6.7], [4.46, 11.03, 6.06], [1.74, 4.1, 5.08], [6.2, 4.2, 2.48], [4.7, 1.67, 8.42], [6.12, 7.23, 6.93], [8.03, 8.63, 5.08], [4.05, 0.69, 10.57], [3.64, 3.54, 3.05], [6.62, 1.55, 0.94], [11.06, 10.39, 4.55], [0.03, 11.09, 7.45], [4.12, 5.44, 8.02], [8.24, 3.54, 5.25], [8.68, 6.38, 6.53], [0.04, 10.95, 0.28], [8.42, 0.2, 4.99], [7.9, 8.08, 8.94], [10.31, 6.18, 1.32], [5.86, 10.28, 3.88], [1.66, 5.3, 9.64], [10.4, 5.16, 4.69], [4.02, 6.6, 5.32], [6.55, 5.59, 4.79], [7.55, 6.3, 1.04], [8.47, 6.31, 3.36], [6.95, 9.89, 7.15], [10.59, 1.46, 2.18], [1.82, 9.11, 7.06], [4.34, 9.87, 8.39], [1.95, 2.06, 7.31], [7.67, 8.62, 2.39], [4.53, 2.75, 0.82], [1.16, 6.02, 6.93], [9.02, 1.61, 7.8], [9.78, 8.76, 7.32], [2.9, 3.13, 9.74], [0.24, 7.76, 5.29]], "Ti": [[8.59, 5.36, 5.05], [6.62, 5.92, 2.97], [8.32, 0.92, 9.44], [2.93, 0.06, 0.89], [9.19, 7.59, 1.95], [3.5, 4.91, 9.69], [9.79, 8.42, 9.35], [0.09, 10.84, 9.59], [2.93, 1.62, 8.85], [0.19, 1.79, 0.35], [0.86, 5.8, 5.07]]}}, "density": {"method": "The volume that VASP's r²SCAN+rVV10 gave after the learned potential's quench.", "known_error": "It was 4% from the measured density (root mean square) in 45 oxide glasses and dense films.", "g_per_cm3": 4.26}, "thermal_conductivity": {"method": "Calculated by the harmonic theory of Allen and Feldman, in r²SCAN+rVV10 without spin, by our plane-wave PAW DFT code. That relaxed the cell's atoms again at its volume, to 0.003 eV/Å, and found its force constants by perturbation theory, at 500 eV and Γ. They were interpolated to 4×4×4 wavevectors, with the long-ranged forces of the Born charges. A mode's diffusivity sums its couplings to the others by the heat flux, and we gave that sum's delta function a Gaussian's standard deviation of 1.1 meV, which is four spacings of the lower half of the modes. The modes have Bose–Einstein statistics, and the structure is frozen at every temperature. Anharmonicity, the long free paths of sound waves, any electrons' heat and a film's interfaces are left out.", "known_error": "It usually reads low, and it failed its check on films. For about 55 bulk oxide glasses at room temperature, it gave a median 0.8 of the measured value, and 0.65 to 1.1 for eight in ten. About a quarter of those were measured as diffusivities, which we multiplied by our own heat capacities. For 19 oxide and nitride films the median was 0.8 too, but that range was 0.5 to 1.6, and it predicted the changes between one laboratory's films no better than assuming none. In–Zn and In–Ga–Zn oxides read 0.45 to 0.75, and no oxide of Hf or Zr could be checked. Other temperatures are nearly unchecked, and the cold values can be much lower still, as Si₃N₄'s was at 100 K.", "cautions": ["Some of these results are doubtful; see the notes after them."], "at_300_k_w_per_m_k": 0.851, "along_x_y_and_z_at_300_k_w_per_m_k": [0.838, 0.884, 0.832], "by_temperature_w_per_m_k": {"100 K": 0.429, "150 K": 0.594, "200 K": 0.709, "250 K": 0.791, "300 K": 0.851, "400 K": 0.929, "500 K": 0.974, "600 K": 1.0}, "notes_on_the_results": {"cautions": ["In this cell, some interpolated modes away from Γ are imaginary, and are left out."]}}, "dielectric_response": {"method": "Perturbation theory in r²SCAN+rVV10 by our DFT code, on a shifted 2×2×2 mesh, with the ions' part from the harmonic modes at Γ. One soft mode can dominate that part in a cell.", "known_error": "These weren't themselves checked against measurements. In 356 oxide cells both constants were a median 2% above those of a method in VASP, whose static constant erred by about 25% against measured oxides. That one was 1.6 to 1.8 times too high for five of nine films with much La or Zr, and only 0.4 to 0.6 of the four highest measured constants, those of Nb₂O₅, SrTa₂O₆, LaLuO₃ and a bismuth borate.", "electronic_dielectric_constant": 4.95, "static_dielectric_constant": 28.2, "mean_born_charges_e": {"Nb": 6.42, "O": -2.63, "Ti": 5.52}}, "run_times": ["r²SCAN+rVV10 relaxation, perturbation theory with a field and Allen–Feldman sums in our DFT code (103 atoms): 551 s on 16 vCPUs (AMD EPYC)."]}